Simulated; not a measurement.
{"formula": "Ba3Sc2F12", "space_group": "P4/mbm", "property": "Bader charges", "method": {"name": "r²SCAN, with Bader's analysis of the density", "program": "our DFT code", "known_error": "In our tests on over 100 crystals, our DFT code's and VASP's mean charges of an element differed by 0.01 e in the median, and by about 0.3 e at most, in perchlorates, where our DFT code's match a calculation with all the electrons."}, "notes": ["A Bader charge is not an oxidation state: in a salt it's usually smaller, and in an alloy it also counts how the atoms share the space.", "Our own script averages the atoms' charges, and gives any maximum of the density on a bond between two like atoms of a non-metal or metalloid to those atoms.", "The remaining notes are on the crystal's structure and ground state.", "The gap of a halide in r²SCAN is typically 25 to 35% too narrow, by our tests."], "values": {"mean_charges_e": {"Ba": 1.75, "Sc": 2.24, "F": -0.81}, "mean_basin_volumes_Å3": {"Ba": 22.8, "Sc": 8.1, "F": 13.7}}, "structure": {"cell": {"a": 9.49, "c": 5.575}, "sites": [["Ba", "2a", 0, 0, 0], ["Ba", "4h", 0.1792, 0.6792, 0.5], ["Sc", "4g", 0.3681, 0.8681, 0], ["F", "4f", 0, 0.5, 0.2177], ["F", "4g", 0.2124, 0.7124, 0], ["F", "16l", 0.0567, 0.2298, 0.2527]], "relaxed_in": "r²SCAN", "starting_structure": "a calculated one from the Materials Cloud three-dimensional crystals database, as copied in the data set Massive Atomic Diversity"}, "ground_state": {"method": "r²SCAN", "program": "our DFT code", "energy_above_hull_meV_per_atom": 0, "magnetic_order": "none"}, "run_times": {"this_property": ["Our DFT code, r²SCAN single point with Bader charges (34 atoms, 72 k-points): 34 s on 4 vCPUs (AMD EPYC)."]}}